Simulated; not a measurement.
{"formula": "Mn3Pd6Zn", "space_group": "P-1", "property": "magnetic ground state among collinear orders", "method": {"name": "r²SCAN", "program": "dft", "known_error": "On metals of V to Ni other than oxides and halides in our tests, it told rightly whether a magnet has a net moment or is an antiferromagnet in 82 of 96, made strong magnets' net moments 14% too large on average, and gave moments to 13 of 22 that have no magnetic order. Its competing phases and elements may have used any of our builds. Put on one zero, their energies agreed within 0.13 meV per atom in nine of ten, but about one magnetic run in fifty ended in another state."}, "notes": ["The moments are spins alone, and a site's is that within a sphere whose radius is about 0.4 of its atom's shortest bond.", "A label such as Mn2 counts that element's sites, in the structure's order.", "Plain r²SCAN's moments in the antiferromagnetic metals that we tested were about right where the measured ones are large, but 1 to 2 μB too high where those are about 2 μB or less. Plain r²SCAN also gives moments, small or large, to many metals that have no magnetic order."], "caution": "Some of these results are doubtful; see the notes after them.", "structure": {"cell": {"a": 4.614, "b": 7.323, "c": 9.615, "alpha": 68.44, "beta": 77.21, "gamma": 81.68}, "sites": [["Mn", "2i", 0.2317, 0.2623, 0.4984], ["Mn", "2i", 0.25, 0.0386, 0.1033], ["Mn", "2i", 0.2546, 0.8532, 0.6997], ["Pd", "2i", 0.2364, 0.3477, 0.1911], ["Pd", "2i", 0.2362, 0.743, 0.9956], ["Pd", "2i", 0.2397, 0.6497, 0.3014], ["Pd", "2i", 0.2562, 0.1468, 0.8033], ["Pd", "2i", 0.2565, 0.9543, 0.4029], ["Pd", "2i", 0.2613, 0.5566, 0.6051], ["Zn", "2i", 0.2729, 0.4449, 0.8943]], "relaxed_in": "r²SCAN", "starting_structure": "a calculated one from the Alexandria database"}, "values": {"magnetic_order": "antiferromagnetic", "kind_of_order_is_decided_in_this_method": true, "net_moment_μB_per_formula_unit": 0.0, "site_moments_μB": {"Mn2": [4.11, -4.11], "Mn1": [4.15, -4.15], "Mn3": [4.11, -4.11], "Pd6": [0.05, -0.05], "Pd3": [0.12, -0.12], "Pd5": [0.04, -0.04]}, "list_of_orders": [{"order": "the ground state's order (spins opposed in all of the Mn1–Mn3 pairs at 2.91 Å, half of the Mn2–Mn2 pairs at 3.23 Å, half of the Mn2–Mn3 pairs at 3.26 Å and none of the Mn1–Mn3 pairs at 5.35 Å)", "energy_meV_per_magnetic_atom": -39}, {"order": "spins opposed in all of the Mn1–Mn3 pairs at 2.91 Å, half of the Mn2–Mn2 pairs at 3.23 Å, half of the Mn2–Mn3 pairs at 3.26 Å and all of the Mn1–Mn3 pairs at 5.35 Å", "energy_meV_per_magnetic_atom": -37}, {"order": "spins opposed in all of the Mn1–Mn3 pairs at 2.91 Å, none of the Mn2–Mn2 pairs at 3.23 Å, none of the Mn2–Mn3 pairs at 3.26 Å and all of the Mn1–Mn3 pairs at 5.35 Å", "energy_meV_per_magnetic_atom": -26}, {"order": "parallel spins", "energy_meV_per_magnetic_atom": 0}]}, "ground_state": {"method": "r²SCAN", "program": "dft", "energy_above_hull_meV_per_atom": 23}, "notes_on_the_results": {"notes": ["By their coarse meshes of k-points, the list's energies can be several meV off.", "The crystal's relaxation began in space group P2_1/m with 20 atoms in the primitive cell, and didn't keep that symmetry.", "Spins are opposed in all of the Mn2–Mn2 pairs at 2.83 Å and in all of the Mn2–Mn3 pairs at 2.87 Å.", "This is the lowest state found from 52 collinear starts. The list's distances and energies, per Mn, are from rougher runs with fewer k-points, on one structure from earlier in the search, far from the final one. With the two compared states relaxed and with the full k-points, this state lies 96 meV per Mn below parallel spins. The list leaves out further states, from −19.2 up.", "This order ends lower than in the list, after a relaxation that strains the crystal by up to 13.2% and shifts atoms by up to 0.11 Å.", "Parallel spins gain 17.5 meV per Mn by a distortion that changes the crystal's symmetry, to which an opposed order led, and the comparison allows for that."]}}